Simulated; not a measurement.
{"formula": "Ag2CdSiTe4", "space_group": "I-42m", "property": "point defect", "of": {"defect": "Sm on Cd's site"}, "method": {"name": "r²SCAN+rVV10 supercell at one k-point, searched from several starting structures in PBEsol, corrected for its size, and set against HSE06's band edges, with the 4f electrons of Sm held in the core, as many as Sm³⁺ has", "program": "VASP 6.6.1, with our DFT code for the band edges and the permittivity, and pydefect 0.10.1 for the correction", "known_error": "This sort of defect wasn't checked systematically, but donors' levels deeper than 0.1 eV were 0.4 eV from measured ones on average, and anion vacancies' 0.6 eV; any level at which the 4f shell of Sm gains or loses an electron is missing, and so is any charge that needs one; formation energies were 0.5 eV off for Schottky and Frenkel pairs, nearly all in halides, and a like calculation of neutral oxygen vacancies was 0.8 eV off."}, "notes": ["Charges from +1 to −1 were calculated, in a supercell of 48 atoms whose images lie 11.7 Å apart. There, at one mean-value k-point, away from Γ, VASP relaxed eleven defect structures with PBEsol, and then, with r²SCAN+rVV10, the best at each charge that the defect held. A relaxation stops, often at its first step in the second functional, once it is predicted to gain under 4 meV more in the first or 8 meV in the second, and that gain is counted. One that runs out of steps may have up to 50 meV left. The size correction (after Kumagai and Oba) uses a static permittivity of 11.0 to 12.1 by axis.", "The 4f electrons of Sm are held in the core, so any band edge, level or trapping that they would bring is left out.", "The remaining notes are on the crystal's structure and ground state.", "r²SCAN+rVV10 puts Cu's and Ag's filled d levels too high, so such a compound's gap is typically 0.6 to 1.1 eV too narrow, and can close.", "With spin–orbit coupling a gap in r²SCAN+rVV10 is usually too narrow, so it needn't be nearer the real one than the gap without."], "caution": "Some of these results are doubtful; see the notes after them.", "values": {"host_band_gap_eV": 1.11, "stable_charges": [1, 0], "transition_levels": [{"charges": "+1/0", "above_valence_band_eV": 1.1, "below_conduction_band_eV": 0.01, "kind": "shallow donor"}], "formation_energy_with_fermi_level_at_valence_band_top_eV": {"+1": 1.05, "0": 2.15}, "formation_energy_with_fermi_level_in_mid_gap_eV": 1.61, "growth_for_these_energies": {"favours_the_defect": "most", "chemical_potentials_from_elements_at_0_K_eV": {"Sm": -4.54, "Cd": -1.02}, "in_equilibrium_with": ["the phases into which the crystal would decompose, in its place", "solid CdTe from the Materials Project", "solid Ag₈SiTe₆ from Alexandria", "solid Si₂Te₃ from our own calculations", "solid SmTe₃ from the Materials Project"]}}, "structure": {"cell": {"a": 6.269, "c": 12.613}, "sites": [["Ag", "4d", 0, 0.5, 0.25], ["Cd", "2a", 0, 0, 0], ["Si", "2b", 0, 0, 0.5], ["Te", "8i", 0.2276, 0.2276, 0.3785]], "relaxed_in": "r²SCAN+rVV10", "starting_structure": "a calculated one, made by putting other elements into a structure from the Materials Project or the Crystallography Open Database and relaxing it with the learned potential PET-OMat"}, "ground_state": {"method": "r²SCAN+rVV10", "program": "our DFT code", "energy_above_hull_meV_per_atom": 13, "magnetic_order": "none"}, "notes_on_the_results": {"notes": ["Aligned by the mean electrostatic potential, HSE06's valence-band top lies 0.29 eV below r²SCAN+rVV10's, and its conduction-band bottom 0.19 eV above r²SCAN+rVV10's, whose gap is 0.64 eV with the supercell's settings. These values leave out spin–orbit coupling, which narrows the ground state's gap by 0.19 eV. Unless it is said below, a deep level stays put while those edges move, so its depth changes by that edge's shift.", "The level (+1/0) is shallow: no deeper state of its electron was found by a search that began in PBEsol, and a hydrogen-like model with a calculated band mass of 0.12 free-electron masses binds it by roughly 0.012 eV. No negative state was found to be stable in the gap (though the crossing (+1/−1) lies only 0.13 eV inside the conduction band).", "At a charge of +1, it has 6 Te at 3.03 to 3.49 Å, 2 Ag at 3.16 Å and 1 Si at 3.33 Å, where Cd had 4 Te at 2.86 Å (of which 1 Te is now 4.52 Å away), and lies 2.1 Å off the site.", "At a charge of −1 it or the atoms near it can rearrange, but the best such structure that was found misses being stable by 0.27 eV where it comes nearest: it has 4 Te at 2.96 to 3.06 Å, where Cd had 4 Te at 2.86 Å, and lies 1.1 Å off the site, and 4 Te atoms have moved 0.6 to 0.8 Å off their sites.", "These energies put the crystal 13 meV per atom above its competing phases of other formulas, which is within the functional's error, so it is taken as level with them, which narrows the chemical potentials' range or fixes them.", "These numbers aren't settled, and are only for information. With the Fermi level at the valence-band top, the formation energy came out at 3.53 eV at a charge of −1.", "At a charge of +1 it has moved so far that it is really an interstitial beside a vacancy. Only the nearest neighbours are listed, so longer bonds may be left out."]}, "run_times": {"this_property": ["Our DFT code, r²SCAN single point, 2 runs (8 atoms): 8 s (36 k-points) and 8 s (147 k-points) on 4 vCPUs (AMD EPYC).", "Our DFT code, r²SCAN single point with band energies, 5 runs (8 atoms): from 7 s (5×5×5 k-mesh, bands at 11 k-points) to 16 s (5×5×5 k-mesh, bands at 61 k-points) on 4 vCPUs, summing to 55 s.", "Our DFT code, HSE06 single point with band energies (8 atoms, 75 k-points, bands at 2 k-points): 79 s on 16 vCPUs (AMD EPYC).", "Our DFT code, HSE06 single point (8 atoms, 75 k-points): 25 s on 16 vCPUs (Intel Xeon 6975P-C).", "Our DFT code, r²SCAN DFPT Γ-point phonons, permittivity and Born charges with their ground state (8 atoms, 147 k-points, further k-points of its own for the field's response): 4.5 min on 4 vCPUs (Intel Xeon 6975P-C).", "pydefect, finite-size charge corrections, 11 runs: 2 to 3 s each on 4 vCPUs (AMD EPYC), summing to 32 s.", "Its runs, timed or not, include those on the perfect crystal, and any on an element, but not those behind its hull of competing phases."]}}